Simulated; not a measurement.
{"formula": "In6MoO12", "space_group": "R-3", "property": "quasiparticle band gap", "method": {"name": "G₀W₀ from r²SCAN, without phonons or spin–orbit coupling, but for the values that name the coupling", "program": "dft", "known_error": "In our tests on 47 oxides of early transition metals, G₀W₀ from r²SCAN was nearly always too wide: by 0.3 eV on average against ten band gaps, and by 1.2 against 37 edges of absorption. With Ti, V or Cr that is probably partly because our basis is incomplete."}, "notes": ["For the gap with spin–orbit coupling, each band edge is moved as the coupling moves it in r²SCAN.", "The DFT code gives the quasiparticle levels, and our own scripts extrapolate them in plane waves and k-points and interpolate them onto a denser mesh of k-points.", "Coordinates of k are in the reciprocal axes of the conventional cell."], "values": {"band_gap_eV": 3.62, "gap_type": "indirect", "valence_top_at": "zone-boundary point k = (0, 1, 0.5)", "conduction_bottom_at": "Γ", "least_direct_gap_eV": 3.82, "least_direct_gap_at": "zone-boundary point k = (0, 1, 0.5)", "numerical_error_eV": 0.07, "quasiparticle_weight_at_valence_top": 0.73, "quasiparticle_weight_at_conduction_bottom": 0.82, "gap_between_the_same_states_in_r²SCAN_eV": 2.76, "gap_between_the_same_states_with_bare_exchange_eV": 11.6, "band_gap_with_spin_orbit_eV": 3.62, "least_direct_gap_with_spin_orbit_eV": 3.82}, "structure": {"cell": {"a": 9.508, "c": 8.951}, "sites": [["In", "18f", 0.0336, 0.2497, 0.6445], ["Mo", "3a", 0, 0, 0], ["O", "18f", 0.0172, 0.1768, 0.8814], ["O", "18f", 0.0195, 0.2187, 0.3946]], "relaxed_in": "r²SCAN", "starting_structure": "a calculated one from the Alexandria database"}, "ground_state": {"method": "r²SCAN", "program": "dft", "energy_above_hull_meV_per_atom": 32, "band_gap_eV": 2.72, "magnetic_order": "none"}, "notes_on_the_results": {"notes": ["In r²SCAN the conduction-band bottom lies elsewhere, at the zone-boundary point k = (0.5, 0.5, 0). G₀W₀ puts the band there 0.14 eV above its own bottom.", "On 32 k-points, with the screening and the empty bands cut off at 100 eV, G₀W₀'s gap is an unconverged 3.30 eV. Extrapolating the mesh, from 16 and 32 points, changes that by 0.00 eV. Extrapolating the basis, by runs with harder PAW files and cutoffs of up to 260 eV on a coarser mesh, and by a remainder that is fitted to higher cutoffs in small cells, changes it by +0.32 eV. The numerical error is about ±0.07 eV, mostly from the basis.", "Spin–orbit coupling changes r²SCAN's gap by under 0.02 eV."]}, "run_times": {"this_property": ["G₀W₀@r²SCAN quasiparticle energies with their ground state, 4 runs (19 atoms): from 12 s (4 k-points, 612 bands, 100 eV screening cutoff) to 46 s (4 k-points, 1,230 bands, 165 eV screening cutoff) on 4 vCPUs (AMD EPYC), summing to 2.1 min.", "G₀W₀@r²SCAN quasiparticle energies with their ground state, 2 runs (19 atoms): 22 s (32 k-points, 612 bands, 100 eV screening cutoff) and 35 s (4 k-points, 2,330 bands, 260 eV screening cutoff) on 16 vCPUs (AMD EPYC).", "r²SCAN single point with band energies, 2 runs (19 atoms, 54 k-points): 8 s (bands at 6 k-points) and 9 s (bands at 1 k-point) on 4 vCPUs (AMD EPYC).", "r²SCAN+SOC single point with band energies (19 atoms, 54 k-points, with a search for the band edges over many further k-points): 12 s on 16 vCPUs (AMD EPYC).", "Together these used 28 vCPU-minutes."]}}